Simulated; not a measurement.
{"formula": "Si2Te3S", "space_group": "Cm", "property": "Bader charges", "method": {"name": "r²SCAN+rVV10, with Bader's analysis of the density", "program": "our DFT code", "known_error": "In our tests on over 100 crystals, our DFT code's and VASP's mean charges of an element differed by 0.01 e in the median, and by about 0.3 e at most, in perchlorates, where our DFT code's match a calculation with all the electrons."}, "notes": ["A Bader charge is not an oxidation state: in a salt it's usually smaller, and in an alloy it also counts how the atoms share the space.", "Our own script averages the atoms' charges, and gives any maximum of the density on a bond between two like atoms of a non-metal or metalloid to those atoms.", "The values leave out spin–orbit coupling.", "The remaining notes are on the crystal's structure and ground state.", "Without spin–orbit coupling, a narrow gap in r²SCAN+rVV10 of a compound of Sb, Te, Hg or Tl can be too wide as well as too narrow."], "structure": {"cell": {"a": 11.691, "b": 6.172, "c": 6.511, "beta": 122.79}, "sites": [["Si", "4b", 0, 0.2403, 0], ["Te", "2a", 0.1334, 0, 0.366], ["Te", "2a", 0.3617, 0, 0.0793], ["Te", "2a", 0.6264, 0, 0.8926], ["S", "2a", 0.894, 0, 0.717]], "relaxed_in": "r²SCAN+rVV10", "starting_structure": "a calculated one from the Open Quantum Materials Database"}, "values": {"mean_charges_e": {"Si": 1.36, "Te": -0.46, "S": -1.34}, "mean_basin_volumes_Å3": {"Si": 13.2, "Te": 45.0, "S": 36.1}}, "ground_state": {"method": "r²SCAN+rVV10", "program": "our DFT code", "energy_above_hull_meV_per_atom": 52, "magnetic_order": "none"}, "run_times": {"this_property": ["Our DFT code, r²SCAN+rVV10 single point with Bader charges (6 atoms, 200 k-points): 20 s on 4 vCPUs (AMD EPYC)."]}}